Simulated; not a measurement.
{"formula": "RhPtAl", "space_group": "I4mm", "property": "plasma frequency and Fermi velocity", "method": {"name": "r²SCAN", "program": "The DFT code and BoltzTraP2 26.3.1", "known_error": "In our tests on 28 metals, its plasma frequencies missed the measured ones by 13% in the median and were mostly too high, most of all in the magnets Fe and FeSn, at 1.7 and 2.6 times the measured."}, "notes": ["BoltzTraP2 interpolated the bands from 525 irreducible k-points. The sums over the Fermi surface are at 300 K, without spin–orbit coupling. The plasma frequency is Drude's, unscreened. All electrons are taken to have one mean free path λ, which isn't calculated. Correlations that make electrons heavier are left out."], "caution": "The crystal's structure or ground state is in some doubt; see the notes after the results.", "structure": {"cell": {"a": 2.856, "c": 10.314}, "sites": [["Rh", "2a", 0, 0, 0], ["Pt", "2a", 0, 0, 0.3032], ["Al", "2a", 0, 0, 0.6455]], "relaxed_in": "r²SCAN", "starting_structure": "a calculated one from the Alexandria database"}, "values": {"plasma_frequency_eV": 6.21, "rms_fermi_velocity_1e5_m_per_s": 6.91, "resistivity_times_mean_free_path_1e-16_ohm_m2": 8.96, "lowest_plasma_frequency_eV": 5.43, "highest_plasma_frequency_eV": 6.56, "resistivity_times_mean_free_path_along_best_axis_1e-16_ohm_m2": 8.02, "resistivity_times_mean_free_path_along_worst_axis_1e-16_ohm_m2": 11.7}, "ground_state": {"method": "r²SCAN", "program": "dft", "energy_above_hull_meV_per_atom": 64, "magnetic_order": "none"}, "notes_on_the_results": {"notes": ["The plasma frequency is 6.56 eV in the ab plane and 5.43 along c, with a root mean square of 6.21. On their own k-mesh, these sums have 0.43 states per eV and atom at the Fermi level.", "The resistivity times λ is 8.02 × 10⁻¹⁶ Ω m² in the ab plane and 11.7 along c, with a harmonic mean of 8.96.", "The remaining notes are on the crystal's structure and ground state.", "Another structure of this formula, one built by analogy with a form of LaPtAl, in space group Pnma, lies 55 meV per atom below the crystal."]}, "run_times": {"this_property": ["r²SCAN single point with band energies, 3 runs (3 atoms, 1,125 k-points): from 10 s (bands at 161 k-points) to 13 s (bands at 525 k-points) on 4 vCPUs (Intel Xeon), summing to 34 s.", "BoltzTraP2, band interpolation and Boltzmann transport, 2 runs (3 atoms, 6 bands): 21 s (525 irreducible k-points) and 26 s (161 irreducible k-points) on 4 vCPUs (Intel Xeon).", "Together these used 5.4 vCPU-minutes."]}}